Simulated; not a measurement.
{"formula": "CaZnSi2O6", "space_group": "C2/c", "property": "point defect", "of": {"defect": "La on Ca's site"}, "method": {"name": "DD-RSH-CAM supercell at one k-point, with the atoms held where r²SCAN left them after a search in PBEsol, and corrected for its size", "program": "VASP 6.6.1, with our DFT code for the band gap and the permittivities, and pydefect 0.10.1 for the correction", "known_error": "Seventeen donors' levels were 0.19 eV from measured ones on average, but the six deeper than 0.1 eV were 0.4 off and the worst 1.7."}, "notes": ["Charges from +1 to −1 were calculated, in a supercell of 80 atoms whose images lie 9.8 Å apart. There, at one mean-value k-point, away from Γ, VASP relaxed eleven defect structures with PBEsol, and then, with r²SCAN, the best at each charge that the defect held. A relaxation stops, often at its first step in the second functional, once it is predicted to gain under 4 meV more in the first or 8 meV in the second, and that gain is counted. One that runs out of steps may have up to 50 meV left. The size correction (after Kumagai and Oba) uses a static permittivity of 8.1 to 10.8 by axis.", "VASP then ran DD-RSH-CAM on three of the defect's structures and on the perfect cell, with the atoms held. Those are the states that were stable in r²SCAN or might become so, with any other spin that lay lowest in PBEsol but that neither of the two could hold, and the hybrid hasn't tested any other charge. The valence-band top is the perfect cell's highest level, moved by r²SCAN's step from its k-point to the true top, and the gap of 8.3 eV is DD-RSH-CAM's by our DFT code. DD-RSH-CAM's share of exact exchange falls from 100% at short range to 33% at long range, which is the inverse of the crystal's electronic permittivity, and is half way between at 0.3 Å.", "This La has its usual valence at a charge of +1, so at −1 the last electrons may be trapped on the host's atoms beside it. Only the nearest neighbours are listed, so longer bonds may be left out.", "In our tests on nine oxides of Zn, Cd or main-group metals, DD-RSH-CAM's gap was always wider than the measured one, by 0.7 eV on average. So this gap may be too wide, and levels may lie nearer one edge or both than is given.", "The remaining notes are on the crystal's structure and ground state.", "The gap in r²SCAN is typically 20 to 30% too narrow, by our tests."], "caution": "Some of these results are doubtful; see the notes after them.", "values": {"host_band_gap_eV": 8.33, "stable_charges": null, "transition_levels": [{"charges": "+1/-1", "above_valence_band_eV": null, "below_conduction_band_eV": null}]}, "structure": {"cell": {"a": 9.815, "b": 8.95, "c": 5.256, "beta": 105.93}, "sites": [["Ca", "4e", 0, 0.2009, 0.25], ["Zn", "4e", 0, 0.5943, 0.25], ["Si", "8f", 0.2136, 0.0927, 0.7699], ["O", "8f", 0.1164, 0.4111, 0.1439], ["O", "8f", 0.1396, 0.2492, 0.6775], ["O", "8f", 0.1499, 0.0186, 0.005]], "relaxed_in": "r²SCAN", "starting_structure": "a measured one from the Crystallography Open Database"}, "ground_state": {"method": "r²SCAN", "program": "our DFT code", "energy_above_hull_meV_per_atom": 10, "magnetic_order": "none"}, "notes_on_the_results": {"notes": ["The study in r²SCAN has these doubts. At a charge of 0 the electron settles on La, whose empty 4f levels r²SCAN puts too low, so that charge's energy and levels aren't settled. The hybrid ran only on its structures, so a level beside a charge of 0 isn't settled here either.", "As the Fermi level rises through the gap, the defect's charge seems to go from +1 to −1. (+1/−1) isn't settled: at a charge of 0, the study in r²SCAN, with self-interaction taken out, traps its electron, and the hybrid binds it less than that study does, and by under 0.6 eV if at all, on a structure from that study. Whatever that state's energy, the charges +1 and −1 cross 7.32 eV above the valence-band top and 1.01 eV below the conduction-band bottom, so the donor level is at least that deep. The charge of −1 may not be stable at all, since the state at a charge of 0 may lie lower.", "Counting from the valence-band top, the study from r²SCAN's energies, in HSE06's gap of 6.2 eV, has (+1/0) at 5.01 eV. That puts (+1/0) 1.16 eV below HSE06's conduction-band bottom. That study's energy at a charge of 0 isn't plain r²SCAN's, whose self-interaction tends to spread a carrier. The trapped electron's energy is taken from its orbital, as calculated in the same structure without that carrier. Not all of that study's levels are settled.", "At a charge of +1, it has 8 O at 2.37 to 2.74 Å, where Ca had 8 O at 2.33 to 2.74 Å. At a charge of −1, it has 8 O at 2.36 to 2.76 Å, where Ca had 8 O at 2.33 to 2.74 Å, and 2 Si atoms have moved 0.7 Å off their sites.", "With self-interaction taken out, the study in r²SCAN traps an electron 1.16 eV from the conduction-band bottom, at a charge of 0. Methods can differ by half an eV or more on such a carrier, even on one structure.", "Where La has a partly filled d or f shell, its levels are less sure, since its structures and spins come from semilocal functionals, and a hybrid too can misplace such a shell. At a charge of −1 the extra electrons spread widely from each of the search's usual starting structures that settled in PBEsol, whose conduction band lies too low. So four distorted starting structures were relaxed again at a k-point where that band lies 0.89 eV higher. The lowest structure that kept those electrons localised was relaxed in r²SCAN at the usual k-point, and kept them there too.", "These further numbers aren't settled. A state at a charge of 0 isn't counted, since a carrier is bound less than in r²SCAN with its self-interaction taken out. If it is counted, then by DD-RSH-CAM's own states, at +1, 0 and −1, the metastable (+1/0) lies 0.12 eV below the conduction-band bottom.", "No starting structure put a second electron into the first one's distortion, so a state with two may lie lower than any here, which would deepen its level or add one."]}, "run_times": {"this_property": ["Our DFT code, r²SCAN DFPT permittivity and Born charges with their ground state (20 atoms, 45 k-points, further k-points of its own for the field's response): 17 s on 16 vCPUs (AMD EPYC).", "Our DFT code, RPA@r²SCAN dielectric matrix at one q-point with its ground state (20 atoms, 2 k-points, 926 empty bands, 150 eV screening cutoff): 19 s on 16 vCPUs (AMD EPYC).", "Our DFT code, DD-RSH-CAM single point (20 atoms, 30 k-points): 52 s on 16 vCPUs (AMD EPYC).", "Our DFT code, DD-RSH-CAM's screened stand-in single point with band energies (20 atoms, 30 k-points, bands at 2 k-points): 76 s on 16 vCPUs (AMD EPYC).", "Our DFT code, r²SCAN single point (20 atoms, 45 k-points): 12 s on 4 vCPUs (AMD EPYC).", "Our DFT code, HSE06 single point with band energies (20 atoms, 30 k-points, bands at 2 k-points): 49 s on 16 vCPUs (AMD EPYC).", "Our DFT code, r²SCAN single point with band energies (20 atoms, 90 k-points, bands at 4 k-points): 29 s on 4 vCPUs (AMD EPYC).", "Our DFT code, r²SCAN DFPT Γ-point phonons, permittivity and Born charges with their ground state (20 atoms, 45 k-points, further k-points of its own for the field's response): 28 s on 16 vCPUs (AMD EPYC).", "pydefect, finite-size charge corrections, 18 runs: 2 to 3 s each on 4 vCPUs (AMD EPYC), summing to 51 s.", "Its runs, timed or not, include those on the perfect crystal, and the semilocal search for the defect's structures."]}}